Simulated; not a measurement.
{"step": "Hdmap* → dmap* + H*", "abbreviations": {"Hdmap": "1-dimethylamino-2-propanol, C5H13NO", "dmap": "1-dimethylamino-2-propoxide, C5H12NO"}, "face": "NiSi(111)", "about": "Part of a network of reactions for the thermal atomic layer deposition of NiSi on itself. The slab was cut from the crystal at rev-vdW-DF2's lattice (a = 5.156, b = 3.364, c = 5.600 Å), and is 8.2 Å thick, with its lowest 57% of atoms held and Ni and Si outermost. In rev-vdW-DF2 it had the lowest surface energy, by only 1 to 3%, of 39 endings of 9 low-index faces that aren't polar, each in its smallest cell, at chemical potentials midway between those of the film's equilibria with its two neighbouring solids. In rev-vdW-DF2's tests of this slab with Cl, CO and an adatom, a finer k-mesh than the energies' moved an energy of adsorption by up to 0.01 eV (0.8%), a wider cell (where the site was the same) by 0.009 eV (0.7%), and more held layers by 0.03 eV (2.3%), where the percentages are of those energies' mean size.", "method": "Plane-wave PAW DFT in our DFT code. rev-vdW-DF2 made the structures and vibrations, from starts that learned potentials proposed, and r²SCAN+rVV10, optB88-vdW and RPBE are single points on those structures. optB88-vdW is close kin to rev-vdW-DF2, so their agreement shows little, and RPBE has no dispersion, so it binds large fragments too weakly. A star marks what is adsorbed. Each fragment is alone in its cell on a clean face, where a film that grows is crowded and rough. Energies are electronic, with no zero-point energy unless they say so. The slab is Ni42Si48, with its lowest 51 atoms held, in a cell of 1.16 nm² by 25 Å, with a dipole correction. Its k-mesh is 2×2 shifted for structures and 3×3 shifted for energies, which are extrapolated from a Gaussian smearing of 0.2 eV. Each energy had a search for lower electronic states. rev-vdW-DF2's also tested for a magnet, and the other methods have spin only where it found one. Wavenumbers are with the slab held still, so by the reduced mass the stretch of a bond to one of its atoms is too low, by up to about half where that atom is much the lighter. Reactants and products are each at their lowest found, and apart, from runs that aren't among those timed here. Free molecules and solids were relaxed in rev-vdW-DF2 too, in cells and meshes of their own, and each method has one cutoff for them and the slab. Atoms count as bonded within 1.22 times the sum of their covalent radii plus 0.1 Å, and hollows of different stacking aren't told apart.", "search": "The learned potential PET-MAD began 18 scans and 40 guesses with the bonds half made, and refined the lowest, which it also tried at 24 other places. Another learned potential climbed from 32 copies of the lowest tops. DFT tried 4 of the lowest paths, and a lower one may exist. Moves between sites and conformers are taken to be faster than the step. One calculator jumped between all these structures, which is the likely cause of any warning on its trajectory's energy.", "known_errors": ["Against 15 barriers of small molecules on Ru, Rh, Ir and NiAl, derived from measurements (three are those of functionals that match molecular beams, one of them RPBE), the mean absolute error was 0.41 eV (46% of the mean size) in rev-vdW-DF2, 0.50 (55%) in r²SCAN+rVV10, 0.35 (39%) in optB88-vdW and 0.16 (18%) in RPBE. On average rev-vdW-DF2 put the 7 from the gas 0.56 eV (77%) too low, the 5 splittings on the surface 0.29 eV (31%) too low and the 3 recombinations 0.28 eV (22%) too high. In rev-vdW-DF2, 29 differences between them of over 0.2 eV (0.87 on average) were 58% off, and 86% had the right sign. So rev-vdW-DF2 missed our pass mark (0.2 eV and 25%, with differences under 50% off and 85% right in sign). RPBE met it. Trends between faces are barely tested. No measured case had a halogen, a precursor or a large ligand, or was on Mo or a silicide.", "A random 162 steps were searched again on PET-MAD alone, about three times as hard and from another seed. In rev-vdW-DF2 its top was over 0.1 eV lower (about 14% of a typical barrier) in 24, and that much higher in 11. Only 10 of the lower ones were converged saddles that lead to the products, and those were at most 0.5 eV lower.", "As a test of the program alone, VASP made r²SCAN+rVV10 single points on the same structures for 1099 steps of smaller fragments without spin. Its barriers differed from our DFT code's by a mean 0.004 eV (0.6% of their mean size), and by at most 0.03."], "outcome": "The top is a saddle that was converged on DFT's forces, with a negative curvature along its mode. DFT relaxations from its two sides gave the structures before and after it. Those could stop at 0.05 eV/Å, so either may be a shelf and no true minimum.", "top_above_the_reactants_eV": {"rev-vdW-DF2": 0.38, "r²SCAN+rVV10": 0.38, "optB88-vdW": 0.42, "RPBE": 0.65, "range": "0.27 eV, 59% of their mean size (0.04 eV without RPBE)"}, "top_above_the_free_molecule_eV": {"rev-vdW-DF2": -0.94, "r²SCAN+rVV10": -1.15, "optB88-vdW": -0.98, "RPBE": 0.63, "range": "1.78 eV, 192% of their mean size (0.21 eV without RPBE)", "signs": "differ, but only by RPBE's"}, "reaction_energy_eV": {"rev-vdW-DF2": -1.41, "r²SCAN+rVV10": -1.6, "optB88-vdW": -1.48, "RPBE": -1.21, "range": "0.39 eV, 27% of their mean size (0.19 eV without RPBE)", "signs": "agree"}, "rates": {"about": "By transition-state theory, at kT/h over the highest in free energy of the top and the two sides, with no tunnelling, diffusion or count of equivalent paths. Where two fragments meet, a constant is per site, and is to be multiplied by both coverages. The adsorbate's atoms vibrate harmonically on a rigid slab, with imaginary modes and those under 50 cm⁻¹ raised to that, which understates the entropy of what is loosely bound.", "°C": [200, 300, 400], "forward": {"rev-vdW-DF2_zero_point_change_to_the_top_eV": -0.16, "rev-vdW-DF2_prefactor_over_the_top_at_300_°C_per_s": "4.3e+11", "log10_rate_constant_per_s": {"rev-vdW-DF2": [9.3, 9.7, 10.0], "r²SCAN+rVV10": [9.3, 9.7, 10.0], "optB88-vdW": [8.9, 9.4, 9.7], "RPBE": [6.4, 7.3, 7.9], "range": [2.9, 2.4, 2.1], "range_without_RPBE": [0.4, 0.3, 0.3]}}, "backward": {"rev-vdW-DF2_zero_point_change_to_the_top_eV": -0.07, "rev-vdW-DF2_prefactor_over_the_top_at_300_°C_per_s": "4.7e+12", "log10_rate_constant_per_s": {"rev-vdW-DF2": [-5.7, -2.5, -0.2], "r²SCAN+rVV10": [-7.7, -4.1, -1.6], "optB88-vdW": [-6.9, -3.4, -1.0], "RPBE": [-6.5, -3.1, -0.7], "range": [2.0, 1.6, 1.4], "range_without_RPBE": [2.0, 1.6, 1.4]}}, "from_the_gas": {"about": "Of an ideal gas that is trapped at every collision, and then either leaves or takes this step, on 15 sites a nm².", "collisions_per_site_and_s_at_10_Pa": [8000.0, 7200.0, 6700.0], "log10_chance_per_collision": {"rev-vdW-DF2": [0.0, 0.0, 0.0], "r²SCAN+rVV10": [0.0, 0.0, 0.0], "optB88-vdW": [0.0, 0.0, 0.0], "RPBE": [-12.4, -11.3, -10.5], "range": [12.4, 11.3, 10.5], "range_without_RPBE": [0.0, 0.0, 0.0]}}}, "in_rev-vdW-DF2": {"apart": {"Hdmap*": "N to 1 Si", "dmap*": "O to 1 Si; N to 1 Si", "H*": "H to 1 Si"}, "along_the_path": {"before": {"eV_against_the_top_on_the_structures_mesh": -0.3, "parting_O7–H8_Å": 0.98, "bonded": "N to 1 Si"}, "top": {"eV_against_the_top_on_the_structures_mesh": 0.0, "parting_O7–H8_Å": 1.27, "bonded": "O to 1 Si; H to 1 Si; N to 1 Si"}, "after": {"eV_against_the_top_on_the_structures_mesh": -0.92, "parting_O7–H8_Å": 2.52, "bonded": "O to 1 Si; H to 1 Si; N to 1 Si"}}, "at_the_top": {"bonds_to_the_slab_Å": {"O7–Si(s)": [1.87], "H8–Si(s)": [1.8], "N12–Si(s)": [2.1]}, "own_bonds_Å": {"C1–C5": 1.52, "C5–O7": 1.45, "C5–C9": 1.53, "C9–N12": 1.5, "N12–C13": 1.49, "N12–C17": 1.49}, "bader_charge_e": -0.5, "bader_charges_e": {"C1": 0.03, "C5": 0.45, "O7": -1.19, "C9": 0.26, "N12": -1.09, "C13": 0.27, "C17": 0.27}, "work_function_eV": {"clean": 4.92, "with_it": 3.4}, "largest_move_of_a_slab_atom_Å": 0.32, "wavenumbers_cm-1": "1257i 60 96 108 144 180 206 223 232 251 281 293 328 363 416 459 478 515 559 802 831 838 901 908 964 992 1041 1078 1082 1105 1142 1167 1190 1208 1267 1293 1327 1357 1368 1385 1401 1418 1424 1428 1436 1442 1446 1453 2880 2915 2919 2927 2944 2980 2997 3011 3014 3023 3024 3042", "structure_Å": "C1 0.00 0.00 3.69; H2 -0.42 0.66 4.46; H3 1.00 0.37 3.41; H4 0.11 -1.01 4.10; C5 -0.90 -0.01 2.46; H6 -1.02 1.02 2.07; O7 -0.23 -0.80 1.45; H8 0.82 -0.20 1.08; C9 -2.27 -0.62 2.78; H10 -2.47 -0.52 3.86; H11 -2.25 -1.70 2.53; N12 -3.46 -0.02 2.08; C13 -3.65 1.39 2.51; H14 -4.55 1.79 2.04; H15 -3.75 1.42 3.61; H16 -2.79 2.00 2.20; C17 -4.66 -0.78 2.54; H18 -4.57 -1.83 2.21; H19 -4.71 -0.74 3.64; H20 -5.56 -0.33 2.11; Si(s) -0.88 -0.93 -0.30; Si(s) 2.09 0.12 -0.16; Si(s) -3.20 -0.17 0.00"}}, "notes": ["No barrier was sought between the gas and its adsorbed state."], "run_times": ["a search for a fragment's poses with the learned potential PET-MAD (110 atoms): 1,071 s on 16 vCPUs (Intel Xeon).", "a search for a step's saddles with the learned potential PET-MAD (110 atoms): 981 s on 16 vCPUs (Intel Xeon).", "rev-vdW-DF2 search for a saddle and its ends in our DFT code, with the learned potential PET-MAD choosing the steps, 2 runs (110 atoms): 388 to 1,317 s each on 16 vCPUs (AMD EPYC, Intel Xeon).", "rev-vdW-DF2 relaxation of a slab in our DFT code (90 atoms): 40 s on 16 vCPUs (AMD EPYC).", "rev-vdW-DF2 single point on a slab in our DFT code, with a search for lower electronic states, 3 runs (90 to 110 atoms): 27 to 741 s each on 16 vCPUs (AMD EPYC, Intel Xeon).", "r²SCAN+rVV10 single point on a slab in our DFT code, with a search for lower electronic states, 2 runs (90 to 110 atoms): 126 to 155 s each on 16 vCPUs (AMD EPYC).", "optB88-vdW single point on a slab in our DFT code, with a search for lower electronic states, 2 runs (90 to 110 atoms): 44 to 184 s each on 16 vCPUs (AMD EPYC, Intel Xeon).", "RPBE single point on a slab in our DFT code, with a search for lower electronic states, 2 runs (90 to 110 atoms): 29 to 70 s each on 16 vCPUs (AMD EPYC, Intel Xeon).", "searches for saddles and their ends with a learned potential, and not DFT (110 atoms): 22 s on one shared H100.", "rev-vdW-DF2 force constants of an adsorbate by finite differences in our DFT code, 4 runs (110 atoms): 470 to 2,034 s each on 16 vCPUs (AMD EPYC, Intel Xeon)."]}